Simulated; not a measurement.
{"formula": "Ag2Ga2Te3Se", "space_group": "C2", "property": "point defect", "of": {"defect": "Fe on Ga's site"}, "method": {"name": "HSE06 supercell at one k-point, with the atoms held where r²SCAN+rVV10 left them after a search in PBEsol, and corrected for its size", "program": "VASP 6.6.1, with our DFT code for the band gap and the permittivities, and pydefect 0.10.1 for the correction", "known_error": "Twelve levels of V to Ni in five semiconductors, none an oxide or halide, lay 0.2 eV too near the valence band on average and up to 0.75."}, "notes": ["Charges from +3 to −3 were calculated, in a supercell of 48 atoms whose images lie 11.6 Å apart. There, at one mean-value k-point, away from Γ, VASP relaxed 35 defect structures with PBEsol, and then, with r²SCAN+rVV10, the best at each charge that the defect held. A relaxation stops, often at its first step in the second functional, once it is predicted to gain under 4 meV more in the first or 8 meV in the second, and that gain is counted. One that runs out of steps may have up to 50 meV left. The size correction (after Kumagai and Oba) uses a static permittivity of 11.6 to 12.0 by axis.", "Where Fe has a partly filled d or f shell, its levels are less sure, since its structures and spins come from semilocal functionals, and a hybrid too can misplace such a shell.", "Only the nearest neighbours are listed, so longer bonds may be left out.", "The remaining notes are on the crystal's structure and ground state.", "r²SCAN+rVV10 puts Cu's and Ag's filled d levels too high, so such a compound's gap is typically 0.6 to 1.1 eV too narrow, and can close.", "With spin–orbit coupling a gap in r²SCAN+rVV10 is usually too narrow, so it needn't be nearer the real one than the gap without."], "values": {"host_band_gap_eV": 1.26, "stable_charges": [0, -1], "transition_levels": [{"charges": "0/-1", "above_valence_band_eV": 0.28, "below_conduction_band_eV": 0.98}]}, "structure": {"cell": {"a": 13.197, "b": 6.291, "c": 6.198, "beta": 117.02}, "sites": [["Ag", "4c", 0.1179, 0, 0.857], ["Ga", "4c", 0.1218, 0.4778, 0.3822], ["Te", "2a", 0, 0.7118, 0], ["Te", "4c", 0.2499, 0.7345, 0.7341], ["Se", "2b", 0, 0.2663, 0.5]], "relaxed_in": "r²SCAN+rVV10", "starting_structure": "a calculated one from the Open Quantum Materials Database"}, "ground_state": {"method": "r²SCAN+rVV10", "program": "our DFT code", "energy_above_hull_meV_per_atom": 9, "magnetic_order": "none"}, "notes_on_the_results": {"notes": ["VASP then ran HSE06 on three of the defect's structures and on the perfect cell, with the atoms held. Those are the states that were stable in r²SCAN or might become so, with any other spin that lay lowest in PBEsol but that neither of the two could hold, and the hybrid hasn't tested any other charge. The valence-band top is the perfect cell's highest level, moved by r²SCAN's step from its k-point to the true top, and the gap of 1.3 eV is HSE06's by our DFT code. These values leave out spin–orbit coupling, which narrows the ground state's gap by 0.14 eV.", "As the Fermi level rises through the gap, the defect's charge goes from 0 to −1. (0/−1) lies 0.28 eV above the valence-band top and 0.98 eV below the conduction-band bottom. No positive state was found to be stable in the gap.", "Counting from the valence-band top, the study from r²SCAN+rVV10's energies, in the same gap, has (0/−1) at 0.71 eV.", "At a charge of −1, with four unpaired electrons and 94% of the atoms' spin on one Fe, it has 1 Se at 2.40 Å and 3 Te at 2.60 Å, where Ga had 1 Se at 2.44 Å and 3 Te at 2.62 Å. At a charge of 0, with five unpaired electrons and 83% of the atoms' spin on one Fe, it has 1 Se at 2.39 Å and 3 Te at 2.60 Å, where Ga had 1 Se at 2.44 Å and 3 Te at 2.62 Å.", "In HSE06 some of the charge is in a band at a charge of −3, so that state is left out."]}, "run_times": {"this_property": ["Our DFT code, r²SCAN single point, 2 runs (8 atoms): 12 s (48 k-points) and 27 s (180 k-points) on 4 vCPUs (AMD EPYC).", "Our DFT code, r²SCAN single point with band energies (8 atoms, 120 k-points, bands at 157 k-points): 16 s on 16 vCPUs (AMD EPYC).", "Our DFT code, r²SCAN single point with band energies, 2 runs (8 atoms): 22 s (120 k-points, bands at 5 k-points) and 23 s (75 k-points, bands at 4 k-points) on 4 vCPUs (AMD EPYC).", "Our DFT code, HSE06 single point with band energies (8 atoms, 75 k-points, bands at 1 k-point): 2.2 min on 16 vCPUs (AMD EPYC).", "Our DFT code, HSE06 single point (8 atoms, 75 k-points): 2.1 min on 16 vCPUs (AMD EPYC).", "Our DFT code, r²SCAN DFPT Γ-point phonons, permittivity and Born charges with their ground state (8 atoms, 180 k-points, further k-points of its own for the field's response): 4.6 min on 16 vCPUs (AMD EPYC).", "pydefect, finite-size charge corrections, 41 runs: 2 to 3 s each on 4 vCPUs, summing to 1.8 min.", "Its runs, timed or not, include those on the perfect crystal, and the semilocal search for the defect's structures."]}}